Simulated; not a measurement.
{"reaction": "HfCl3(SH) → HfCl3 + SH", "what": "Loss of SH from trichloro(sulfanyl)hafnium as a radical, in the gas", "ligands": {"SH": "sulfanyl"}, "about": "Each species is calculated as one uncharged molecule in vacuum, in its lowest form found, whatever its form in a real solid, liquid or vapour. Molecules are chosen to fill series, and some have never been made.", "series": ["Loss of SH from MCl3(SH) as a radical, in the gas", "Loss of X from HfCl3X as a radical, in the gas", "Loss of SH from Hf(SH)Z3 as a radical, in the gas"], "method": {"program": "The DFT code, in Gaussian basis sets, with all electrons and scalar relativity (X2C).", "structures": "Shapes, conformers and spins were searched with the learned potential OrbMol-v2. The lowest few of each spin were then relaxed in PBE0-D3(BJ), which also gave the harmonic vibrations. That used x2c-TZVPPall on C and H, and the energies' basis on other atoms.", "energies": "Single points on those structures, each with a search for lower electronic states, in x2c-TZVPPall (quadruple zeta from K on) with added diffuse functions, and with no counterpoise correction. Open shells are unrestricted, and so is a singlet where that lowers it. Each species has the spin that is lowest in ωB97M-V, which is the main method. ωB97M(2) is a double hybrid. Its second-order term can fail badly for a partly filled d shell, above all in the first row.", "CCSD(T)": "On restricted Hartree–Fock orbitals, in x2c-TZVPPall, plus MP2's change on going to x2c-QZVPPall with added diffuse functions. Hf to Hg instead have cc-pwCVTZ-PP and cc-pwCVQZ-PP, with core potentials. The valence is correlated, with any shells just under it, and the rest is frozen. It isn't extrapolated to a complete basis.", "thermal_terms": "An ideal gas at 1 bar, of rigid rotors with PBE0-D3(BJ)'s unscaled harmonic vibrations. The entropy of modes under about 100 cm⁻¹ is damped by Grimme's formula. Only one conformer counts, so entropies and free energies of floppy molecules are rough. All the methods share these terms, and the spin–orbit shift.", "charges_and_bond_orders": "Intrinsic charges and spin populations come from the DFT code's own form of intrinsic atomic orbitals, and bond orders are Wiberg–Mayer indices in similar orbitals.", "spin_orbit_coupling": "Its shift is that of self-consistent two-component PBE0, in a triple-zeta basis with spin–orbit core potentials on heavy atoms. A light degenerate radical has its first-order lowering instead, and a free F, Cl or Br atom has its hydride's shift plus that lowering (an atom's from the DFT code's built-in PBE atom)."}, "check_against_measurements": "This reaction counts as unchecked, as the check had too few cases like it. On 30 measured transition metals' bond enthalpies (nearly all to F, Cl or methyl, and none of them to Zr or Hf), ωB97M-V is off by a mean of 18 kJ/mol (4.8%), and passes the marks that were set beforehand.", "check_of_the_search": "Of 139 random reactions that were searched again, with 2.5 times the effort and other random starts, 0 of 263 species and 2 of 32 saddles came out over 4 kJ/mol lower. The largest fall in a barrier was 41 kJ/mol (13%). The reaction enthalpies moved by a mean of 0.1 kJ/mol (0.04%). That leaves out 1 whose repeat hadn't ended.", "products_less_reactants": {"enthalpy_at_298_K_kJ_per_mol": {"ωB97M-V": 386.4, "PBE0-D3(BJ)": 385.0, "r²SCAN-D4": 384.7, "ωB97M(2)": 389.2, "CCSD(T)": 386.1}, "agreement": "The 5 values agree on its sign. They span 5 kJ/mol, or 1% of ωB97M-V's.", "its_parts_kJ_per_mol": {"ωB97M-V electronic energy": 394.0, "spin–orbit shift": -2.7, "PBE0-D3(BJ) zero-point energy": -7.3, "heating to 298 K": 2.4}, "PBE0-D3(BJ)_entropy_at_298_K_J_per_mol_K": 137, "ωB97M-V_Gibbs_energy_at_1_bar_kJ_per_mol": {"298 K": 346, "500 K": 317, "700 K": 290}, "D3(BJ)_dispersion's_part_of_PBE0's_value_kJ_per_mol": 9.4}, "the_broken_bond_in_PBE0-D3(BJ)": {"ligand": "SH", "distances_Å": {"Hf–S": 2.399}, "bond_order": 1.12, "relaxed_force_constant_N_per_m": 216, "ligand's_intrinsic_charge_e": -0.25, "ligand's_Bader_charge_e": -0.52, "electronic_energy_to_part_the_unrelaxed_fragments_kJ_per_mol": 414, "their_relaxation_afterwards_kJ_per_mol": {"the rest": -23, "the ligand": 0}}, "ceilings_on_the_rate": {"method": "A rough ceiling, as no path was searched: the equilibrium constant, times the rate at which the two products would rejoin if every collision of hard spheres 5 Å across did so, and at most kT/h. A barrier to rejoining, a change of spin or the need to line up makes the real rate lower, perhaps by powers of ten. It's the forward rate alone, in the high-pressure limit, so a small molecule at a reactor's pressure can be far slower, and a surface far faster. The rates aren't checked against measurements, and an error of 10 kJ/mol changes one 8-fold at 300 °C. The methods share their entropies, whose error can be tenfold too, and isn't in the spread.", "200 °C": {"log10_of_the_rate_per_s": {"ωB97M-V": -25.6, "PBE0-D3(BJ)": -25.5, "r²SCAN-D4": -25.4, "ωB97M(2)": -25.9, "CCSD(T)": -25.6}, "spread_across_methods_in_powers_of_ten": 0.5, "in_ωB97M-V": {"set_by": "the products' parting", "ΔH_kJ_per_mol": 385, "log10_of_the_prefactor_of_exp(−ΔH/RT)_per_s": 16.9}}, "300 °C": {"log10_of_the_rate_per_s": {"ωB97M-V": -18.2, "PBE0-D3(BJ)": -18.1, "r²SCAN-D4": -18.1, "ωB97M(2)": -18.5, "CCSD(T)": -18.2}, "spread_across_methods_in_powers_of_ten": 0.4, "in_ωB97M-V": {"set_by": "the products' parting", "ΔH_kJ_per_mol": 385, "log10_of_the_prefactor_of_exp(−ΔH/RT)_per_s": 16.8}}, "400 °C": {"log10_of_the_rate_per_s": {"ωB97M-V": -13.0, "PBE0-D3(BJ)": -12.9, "r²SCAN-D4": -12.9, "ωB97M(2)": -13.2, "CCSD(T)": -13.0}, "spread_across_methods_in_powers_of_ten": 0.3, "in_ωB97M-V": {"set_by": "the products' parting", "ΔH_kJ_per_mol": 384, "log10_of_the_prefactor_of_exp(−ΔH/RT)_per_s": 16.8}}}, "species": [{"species": "HfCl3(SH)", "name": "trichloro(sulfanyl)hafnium", "formula": "HCl3HfS", "spin": "singlet", "starts_relaxed": {"by the learned potential": 24, "by DFT, until clearly higher": 3}, "in_PBE0-D3(BJ)": {"bonds_to_the_centre": [{"ligand": "Cl", "count": 3, "distances_Å": {"Hf–Cl": 2.308}, "bond_order": 1.06, "relaxed_force_constant_N_per_m": 256, "ligand's_intrinsic_charge_e": -0.32}, {"ligand": "SH", "count": 1, "distances_Å": {"Hf–S": 2.399}, "bond_order": 1.12, "relaxed_force_constant_N_per_m": 216, "ligand's_intrinsic_charge_e": -0.25}], "angles_degrees": {"Cl–Hf–Cl": [109, 112], "Cl–Hf–S": [106, 109]}, "centre's_charge_e": {"intrinsic": 1.18, "Bader": 2.37}, "dipole_moment_D": 0.62, "highest_filled_level_eV": -8.25, "orbital_gap_eV": 5.99, "zero_point_energy_kJ_per_mol": 31.7, "entropy_at_298_K_J_per_mol_K": 406, "strongest_harmonic_infrared_bands_[cm⁻¹,km/mol]": [[129, 10], [360, 31], [382, 30], [393, 162], [512, 16]], "atoms_Å": "Hf 0.000 0.000 0.000; Cl 0.035 -2.008 -1.138; Cl -2.105 0.929 0.033; Cl 0.818 -0.345 2.131; S 1.393 1.584 -1.142; H 2.460 0.772 -0.994"}}, {"species": "HfCl3", "name": "hafnium trichloride", "formula": "Cl3Hf", "spin": "doublet", "⟨S²⟩_in_ωB97M-V": 0.751, "starts_relaxed": {"by the learned potential": 16, "by DFT, until clearly higher": 5}, "in_PBE0-D3(BJ)": {"bonds_to_the_centre": [{"ligand": "Cl", "count": 3, "distances_Å": {"Hf–Cl": 2.307}, "bond_order": 1.06, "relaxed_force_constant_N_per_m": 251, "ligand's_intrinsic_charge_e": -0.33}], "angles_degrees": {"Cl–Hf–Cl": [120]}, "centre's_charge_e": {"intrinsic": 1.0, "Bader": 1.93}, "centre's_intrinsic_spin_population": 1.05, "dipole_moment_D": 0.0, "highest_filled_level_eV": -6.13, "orbital_gap_eV": 3.63, "zero_point_energy_kJ_per_mol": 8.3, "entropy_at_298_K_J_per_mol_K": 347, "strongest_harmonic_infrared_bands_[cm⁻¹,km/mol]": [[393, 173]], "atoms_Å": "Hf 0.000 0.000 0.000; Cl 0.525 -2.243 0.124; Cl -2.089 0.659 -0.722; Cl 1.567 1.585 0.594"}}, {"species": "SH", "name": "sulfanyl radical", "formula": "HS", "smiles": "[SH]", "spin": "doublet", "⟨S²⟩_in_ωB97M-V": 0.753}], "run_times": ["search over shapes, conformers and spins, with the learned potential OrbMol-v2, 3 runs (2 to 6 atoms): 11 to 26 s each on 4 vCPUs (AMD EPYC).", "PBE0-D3(BJ) relaxations and vibrations, in the DFT code, 3 runs (2 to 6 atoms): 5 to 691 s each on 4 vCPUs (AMD EPYC).", "single points in four functionals, with PBE0's charges and bond orders, in the DFT code, 3 runs (2 to 6 atoms): 8 to 77 s each on 4 vCPUs (AMD EPYC).", "PBE0 single points without and with spin–orbit coupling, in the DFT code, 3 runs (2 to 6 atoms): 4 to 28 s each on 4 vCPUs (AMD EPYC).", "CCSD(T) in a triple-zeta basis, and MP2 in a quadruple-zeta one, in the DFT code (6 atoms): 42 s on 16 vCPUs (AMD EPYC).", "CCSD(T) in a triple-zeta basis, and MP2 in a quadruple-zeta one, in the DFT code (4 atoms): 118 s on 8 vCPUs (AMD EPYC).", "CCSD(T) in a triple-zeta basis, and MP2 in a quadruple-zeta one, in the DFT code (2 atoms): 4 s on 4 vCPUs (AMD EPYC).", "PBE0-D3(BJ) single points of the two unrelaxed fragments, in the DFT code (4 atoms): 17 s on 4 vCPUs (AMD EPYC)."]}